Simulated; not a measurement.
{"formula": "AgBiCr2O8", "space_group": "I-4", "property": "point defect", "of": {"defect": "P on Cr's site", "site": ["Cr", "2d", 0, 0.5, 0.75]}, "method": {"name": "HSE06 supercell at one k-point, with the atoms held where r²SCAN left them after a search in PBEsol, and corrected for its size", "program": "VASP 6.6.1, with our DFT code for the band gap and the permittivities, and pydefect 0.10.1 for the correction"}, "notes": ["This P has no valence electron left to give once the defect's charge is −1, so at +1 the further holes are on the host's atoms. Only the nearest neighbours are listed, so longer bonds may be left out.", "In such a compound of Bi and Cr, HSE06's gap may be too wide as well as too narrow, and the levels' depths err with it.", "The remaining notes are on the crystal's structure and ground state.", "The gap in r²SCAN is typically 20 to 30% too narrow, by our tests.", "With spin–orbit coupling a gap in r²SCAN is usually too narrow, so it needn't be nearer the real one than the gap without."], "caution": "Some of these results are doubtful; see the notes after them.", "values": {"host_band_gap_eV": 2.54, "stable_charges": null, "transition_levels": [{"charges": "+1/0", "above_valence_band_eV": null, "below_conduction_band_eV": null}, {"charges": "0/-1", "above_valence_band_eV": null, "below_conduction_band_eV": null}]}, "structure": {"cell": {"a": 5.069, "c": 11.626}, "sites": [["Ag", "2a", 0, 0, 0], ["Bi", "2c", 0, 0.5, 0.25], ["Cr", "2b", 0, 0, 0.5], ["Cr", "2d", 0, 0.5, 0.75], ["O", "8g", 0.1232, 0.2398, 0.4201], ["O", "8g", 0.1295, 0.7435, 0.8259]], "relaxed_in": "r²SCAN", "starting_structure": "a measured one from the Crystallography Open Database"}, "ground_state": {"method": "r²SCAN", "program": "our DFT code", "energy_above_hull_meV_per_atom": 0, "magnetic_order": "none"}, "notes_on_the_results": {"notes": ["By its imaginary polar vibration the perfect crystal would distort at 0 K, and these numbers are for the undistorted form.", "Charges from +1 to −1 were calculated, in a supercell of 60 atoms whose images lie 9.9 Å apart. There, at one mean-value k-point, away from Γ, VASP relaxed 13 defect structures with PBEsol, and then, with r²SCAN, the best at each charge that the defect held. A relaxation stops, often at its first step in the second functional, once it is predicted to gain under 4 meV more in the first or 8 meV in the second, and that gain is counted. One that runs out of steps may have up to 50 meV left. The size correction (after Kumagai and Oba) uses a static permittivity taken as 139 to over 200 by axis. In our DFT code's perturbation theory with r²SCAN a polar vibration is imaginary, at 24i cm⁻¹, so the crystal has no static permittivity of its own, and that vibration is taken as real and very soft. Of two sites it is on the one that is lowest at a charge of −1, by 0.17 eV in PBEsol. Its other charges were started only there, and on another site its levels may differ.", "VASP then ran HSE06 on three of the defect's structures and on the perfect cell, with the atoms held. Those are the states that were stable in r²SCAN or might become so, and the hybrid hasn't tested any other charge. The valence-band top is the perfect cell's highest level, moved by r²SCAN's step from its k-point to the true top, and the gap of 2.5 eV is HSE06's by our DFT code. These values leave out spin–orbit coupling, which narrows the ground state's gap by 0.21 eV.", "The study in r²SCAN has these doubts. A hole traps itself beside it by 0.46 eV, and in the perfect crystal by 0.42 eV, so the defect hardly binds it, and the energy and levels at a charge of 0 aren't counted. The hybrid ran only on its structures, so a level beside a charge of 0 isn't settled here either.", "As the Fermi level rises through the gap, the defect's charge seems to go from +1 to 0, then −1. (+1/0) isn't settled, and came out 0.22 eV above the valence-band top and 2.32 eV below the conduction-band bottom. (0/−1) isn't settled, and came out 0.35 eV above the valence-band top and 2.20 eV below the conduction-band bottom.", "Counting from the valence-band top, the study from r²SCAN's energies, in the same gap, has (0/−1) at 0.46 eV. That study's energy at a charge of 0 isn't plain r²SCAN's, whose self-interaction tends to spread a carrier. The trapped hole's energy is taken from its orbital, as calculated in the same structure without that carrier. Not all of that study's levels are settled.", "At a charge of −1, it has 4 O at 1.55 Å, where Cr had 4 O at 1.65 Å. At a charge of 0, with one unpaired electron and 60% of the atoms' spin on one Ag and one O, it has 4 O at 1.54 to 1.57 Å, where Cr had 4 O at 1.65 Å. At a charge of +1, it has 5 O at 1.52 to 1.72 Å, where Cr had 4 O at 1.65 Å, and lies 0.8 Å off the site, and one O atom has moved 0.9 Å towards the defect's site, and two O have formed a bond of 1.54 Å.", "At a charge of 0, HSE06 leaves a force of 1.1 eV/Å, net of any in the perfect cell, on an atom, so that state might gain up to some tenths of an eV by relaxing. With self-interaction taken out, the study in r²SCAN traps a hole 0.46 eV from the valence-band top, at a charge of 0. Methods can differ by half an eV or more on such a carrier, even on one structure.", "No starting structure put a second hole into the first one's distortion, so a state with two may lie lower than any here, which would deepen its level or add one."], "on_the_method": {"known_error": "Only two deep acceptors' levels were checked, which were 0.06 and 0.13 eV deeper than measured."}}, "run_times": {"this_property": ["Our DFT code, r²SCAN single point (12 atoms, 75 k-points): 8 s on 4 vCPUs (Intel Xeon).", "Our DFT code, HSE06 single point with band energies (12 atoms, 75 k-points, bands at 5 k-points): 2.1 min on 16 vCPUs (Intel Xeon).", "Our DFT code, r²SCAN single point with band energies (12 atoms, 128 k-points, bands at 4 k-points): 11 s on 4 vCPUs (Intel Xeon).", "Our DFT code, r²SCAN DFPT Γ-point phonons, permittivity and Born charges with their ground state (12 atoms, 128 k-points, further k-points of its own for the field's response): 30 s on 16 vCPUs (AMD EPYC).", "Our DFT code, r²SCAN DFPT Γ-point phonons with their ground state (12 atoms, 432 k-points): 62 s on 16 vCPUs (AMD EPYC).", "pydefect, finite-size charge corrections, 18 runs: 2 to 4 s each on 4 vCPUs, summing to 50 s.", "Its runs, timed or not, include those on the perfect crystal, and the semilocal search for the defect's structures."]}}